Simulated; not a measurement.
{"fragment": "Al(N(CH3)2)2", "formula": "AlC4H12N2", "face": "RuAl(110)", "about": "Part of a network of reactions for the thermal atomic layer deposition of RuAl on itself. The slab was cut from the crystal at rev-vdW-DF2's lattice (a = 2.993 Å), and is 6.3 Å thick, with its lowest 50% of atoms held and Al and Ru outermost. In rev-vdW-DF2 its surface energy is 42% above that of the lowest face that was tried, (100), at chemical potentials midway between those of the film's equilibria with its two neighbouring solids. In rev-vdW-DF2's tests of this slab with Cl, CO and an adatom, a finer k-mesh than the energies' moved an energy of adsorption by up to 0.007 eV (0.4%), a wider cell (where the site was the same) by 0.01 eV (0.6%), and more held layers by 0.05 eV (2.7%), where the percentages are of those energies' mean size. The clean slab has no moment in rev-vdW-DF2, but r²SCAN+rVV10 has a magnetic state that is 1 meV an atom lower, which isn't used.", "method": "Plane-wave PAW DFT. rev-vdW-DF2 made the structures and vibrations, from starts that learned potentials proposed, and r²SCAN+rVV10, optB88-vdW and RPBE are single points on those structures. optB88-vdW is close kin to rev-vdW-DF2, so their agreement shows little, and RPBE has no dispersion, so it binds large fragments too weakly. A star marks what is adsorbed. Each fragment is alone in its cell on a clean face, where a film that grows is crowded and rough. Energies are electronic, with no zero-point energy unless they say so. The slab is Al32Ru32, with its lowest 32 atoms held, in a cell of 1.01 nm² by 25 Å, with a dipole correction. Its k-mesh is 2×2 shifted for structures and 3×3 for energies, which are extrapolated from a Gaussian smearing of 0.2 eV. Each energy had a search for lower electronic states. rev-vdW-DF2's also tested for a magnet, and the other methods have spin only where it found one. Free molecules and solids were relaxed in rev-vdW-DF2 too, in cells and meshes of their own, and each method has one cutoff for them and the slab. Atoms count as bonded within 1.22 times the sum of their covalent radii plus 0.1 Å, and hollows of different stacking aren't told apart. Wavenumbers are with the slab held still, so by the reduced mass the stretch of a bond to one of its atoms is too low, by up to about half where that atom is much the lighter.", "search": "The learned potential PET-MAD relaxed 112 starts, which were made by docking it at random sites. It then tried 96 changes to the lowest. Another learned potential relaxed 144 more starts. DFT relaxed 5 of the proposed structures.", "known_errors": ["Against 9 binding energies of H, O and small molecules on Ru, Rh and Ir, derived from measurements, the mean absolute error was 0.33 eV (29% of the mean size) in rev-vdW-DF2, 0.49 (43%) in r²SCAN+rVV10, 0.33 (29%) in optB88-vdW and 0.29 (25%) in RPBE. In rev-vdW-DF2, all of them were too strong. RPBE's error is mostly that of NH₃ and two alkanes, which it binds too weakly or not at all. In rev-vdW-DF2, 7 differences between them of over 0.2 eV (0.61 on average) were 25% off, and 100% had the right sign. So rev-vdW-DF2 missed our pass mark (0.2 eV and 25%, with differences under 50% off and 85% right in sign). Trends between faces are barely tested. No measured case had a halogen, a precursor or a large ligand, or was on Mo or a compound.", "In all 26 whole reactions that were checked against tabulated enthalpies (of metal halides, carbonyls and RuO₄), all four methods put the way from the gaseous precursor to the film too far uphill, by a mean 1.6 to 1.9 eV a molecule (47% to 57% of the mean size). Their spread doesn't show this error, and how it's shared among the steps is unknown.", "A random 75 early fragments were searched again, about three times as hard and from another seed. In rev-vdW-DF2 that found a state over 0.1 eV lower (3% of a mean formation energy) in 6 of them, by at most 0.8 eV. The larger ones among them had had about 50 to 65 starts on PET-MAD, where later ones have 112."], "formation_energy_eV": {"reaction": "Al(solid) + 4 CH4(g) + 2 NH3(g) → Al(N(CH3)2)2* + 5 H2(g)", "rev-vdW-DF2": 1.03, "r²SCAN+rVV10": 1.32, "optB88-vdW": 0.83, "RPBE": 3.55, "range": "2.72 eV, 162% of their mean size (0.49 eV without RPBE)", "signs": "agree"}, "in_rev-vdW-DF2": {"bonded": "Al to 1 Al and 2 Ru; N to 1 Ru", "bonds_to_the_slab_Å": {"Al1–Ru(s)": [2.5, 2.62], "Al1–Al(s)": [2.66], "N15–Ru(s)": [2.32]}, "own_bonds_Å": {"C2–H5": 1.18, "Al1–N6": 1.89, "C2–N6": 1.42, "N6–C7": 1.44, "C7–H9": 1.16, "Al1–N15": 1.91, "C11–N15": 1.47, "N15–C16": 1.47}, "bader_charge_e": 0.53, "bader_charges_e": {"Al1": 1.89, "C2": 0.36, "N6": -1.33, "C7": 0.34, "C11": 0.32, "N15": -1.28, "C16": 0.3}, "work_function_eV": {"clean": 4.91, "with_it": 3.99}, "d_band_centre_of_the_bonded_atoms_when_clean_eV": -0.83, "largest_move_of_a_slab_atom_Å": 0.19, "wavenumbers_cm-1": "71 90 94 134 162 169 174 181 218 227 271 280 294 313 327 364 377 407 432 543 582 914 933 983 1010 1045 1051 1072 1102 1122 1141 1192 1200 1290 1314 1319 1355 1380 1405 1406 1414 1424 1428 1442 1450 2142 2272 2852 2870 2907 2917 2921 2930 2962 3007 3039 3072", "poses_and_their_eV_above_it_on_the_structures_mesh": [["Al to 1 Al and 2 Ru; N to 1 Ru", 0.0], ["Al to 2 Al and 2 Ru; N to 1 Ru", 0.01], ["Al to 2 Al and 2 Ru; N to 1 Ru (×2)", 0.17], ["Al to 2 Al and 2 Ru; N to 1 Al", 0.19]], "structure_Å": "Al1 0.00 0.00 2.04; C2 2.68 -0.32 2.92; H3 2.68 0.78 2.92; H4 3.36 -0.70 3.70; H5 3.23 -0.61 1.92; N6 1.38 -0.88 2.99; C7 1.44 -2.31 3.08; H8 0.48 -2.77 3.33; H9 1.76 -2.77 2.06; H10 2.21 -2.65 3.79; C11 -2.01 -1.95 3.14; H12 -3.07 -2.24 2.99; H13 -1.83 -1.84 4.23; H14 -1.39 -2.77 2.76; N15 -1.73 -0.69 2.43; C16 -2.69 0.31 2.95; H17 -2.62 0.35 4.06; H18 -2.47 1.31 2.56; H19 -3.73 0.05 2.68; Al(s) 1.15 -1.00 -0.14; Ru(s) 0.35 1.50 0.07; Ru(s) -1.49 -1.03 0.15"}, "run_times": ["a search for a fragment's poses with the learned potential PET-MAD (83 atoms): 596 s on 16 vCPUs (Intel Xeon).", "relaxations with a learned potential, and not DFT (83 atoms): 46 s on one shared H100.", "rev-vdW-DF2 relaxation of a slab, 6 runs (64 to 83 atoms): 22 to 503 s each on 16 vCPUs (AMD EPYC, Intel Xeon).", "rev-vdW-DF2 single point on a slab, with a search for lower electronic states, 4 runs (64 to 83 atoms): 15 to 615 s each on 16 vCPUs (AMD EPYC, Intel Xeon).", "r²SCAN+rVV10 single point on a slab, with a search for lower electronic states, 2 runs (64 to 83 atoms): 190 to 202 s each on 16 vCPUs (AMD EPYC, Intel Xeon).", "optB88-vdW single point on a slab, with a search for lower electronic states, 2 runs (64 to 83 atoms): 29 to 40 s each on 16 vCPUs (AMD EPYC).", "RPBE single point on a slab, with a search for lower electronic states, 2 runs (64 to 83 atoms): 24 to 30 s each on 16 vCPUs (AMD EPYC).", "rev-vdW-DF2 force constants of an adsorbate by finite differences in the DFT code, 4 runs (83 atoms): 282 to 1,130 s each on 16 vCPUs (AMD EPYC, Intel Xeon)."]}